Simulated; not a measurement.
{"reaction": "[Fe(H₂O)₆]³⁺ + C₂H₃N ⇌ [Fe(C₂H₃N)(H₂O)₅]³⁺ + H₂O", "what": "Binding of C₂H₃N, to give Fe(III) with 1 × acetonitrile, at a net charge of +3", "ligand": {"name": "acetonitrile", "as_a_neutral_molecule": "C₂H₃N", "SMILES_without_its_movable_protons,_and_with_its_donors_numbered": "CC#[N:1]"}, "about": "An equilibrium in water at 25 °C and infinite dilution, of the sort that decides what wet etches, cleans and polishes dissolve and keep in solution. A complex here has one central atom, and is given in its lowest form found, with whatever number of bound waters that has. Ions and ligands are crossed to fill series, so many of these species would really precipitate, polymerise or react further, or form too slowly to be seen, and none of that is considered.", "series": ["Binding of C₂H₃N, to give M(III) with 1 × acetonitrile, at a net charge of +3", "Binding of L, with a charge of 0, to give Fe(III) with 1 × L, at a net charge of +3", "Binding of C₂H₃N, to give Fe(III) with n × acetonitrile, at a net charge of +3"], "method": {"solvent": "There are two models of the water, both inside a continuum. The fuller one gives each solute 12 explicit outer waters, beyond any that are bound to its centre. The other has no outer waters. The continuum has no hydrogen bonds, and hydrates small or highly charged ions too weakly, so without outer waters a reaction that neutralises charge is often too favourable by many powers of ten.", "structures": "The learned potential OrbMol-v2, with a cheap continuum and corrections from DFT, searched the number of bound waters, the donors, the protons' places, the shape and the conformation. The lowest forms were then relaxed in B3LYP-D4 by PySCF, in C-PCM water with SMD's radii, with def2-SVP on H to F, def2-TZVP on heavier atoms (less the main groups' f functions), and diffuse functions on N, chalcogens and halogens. They were ranked by their free energy in ωB97M-V, the main method, less 8 kJ/mol for each bound water, which is our estimate of its gain from outer waters. The lowest was given outer waters, as were any close second and any likely form with one or two more bound waters, which may last only among outer ones. The lowest of those was then taken, by that method and the potential's vibrations, or by DFT's own where those were in doubt. It's used in every method. The model with no outer waters uses the form from which that cluster was begun, which needn't be its own lowest. Except under its clusters, a species is described below as it is with no outer waters.", "outer_waters": "The learned potential searched about 250 arrangements of the outer waters on that form, and B3LYP-D4 relaxed the whole of the likeliest cluster in which the solute keeps its protons and ligands. Its vibrations are from one-sided differences of DFT's forces, less the potential's estimate of their anharmonic error. A solute X has the chemical potential of X(H₂O)₁₂, less that of (H₂O)₁₂ at a twelfth of the liquid's concentration. One minimum so stands for the liquid's many arrangements. Bound waters may come off as it relaxes, which leaves more than 12 outer ones, and those further ones are subtracted at water's own chemical potential. The solute's conformation isn't searched again among the waters, so it may keep an inner hydrogen bond that they would really open. A free ligand, or an ion with only water's ligands, usually has the mean of two or three independent searches. Any CCSD(T) value with outer waters is ωB97M-V's, plus what CCSD(T) changes in the reaction without them, in which each proton is for this counted as H₃O⁺ less H₂O. There is none if a species has another form among the waters.", "free_energies": "All methods share the terms for nuclear motion: a rigid rotor with B3LYP-D4's unscaled harmonic vibrations, from differences of its forces, with Grimme's free-rotor entropy for modes under about 100 cm⁻¹. Small imaginary wavenumbers, which waters' nearly free turns often give, count as real. The terms include the spin's multiplicity and the symmetry number, which for a complex and its clusters is that of its donors on the nearest ideal polyhedron, halved if it's chiral and its ligand isn't. A linear complex has the whole molecule's, if that is larger. Other forms, conformers and orbital degeneracy aren't counted. Solutes are at 1 mol/L, and water is the pure liquid.", "stand_ins": "So it searched again, with a closed-shell element standing in for the centre, for the forms of [Fe(C₂H₃N)(H₂O)₅]³⁺. DFT relaxed both results with the real element, and the second was taken if it was clearly lower or a new form.", "energies": "Final energies are single points by PySCF, in the def2-TZVPD basis with density fitting, in SMD's continuum of water at 25 °C, with SMD18's radii for Br and I and at least 2 Å for each metal. Elements past Kr have def2's scalar-relativistic core potentials, and there is no other relativity, no spin–orbit coupling and no counterpoise correction. The second continuum is C-PCM, with 1.2 times the van der Waals radii (1.32 Å for H, and at least 2.4 Å for metals) and no surface tensions. The values in a vacuum are on the same structures. There most ions with two or more negative charges don't bind their last electrons, which only the basis holds in. Open shells are unrestricted. Several fillings of the centre's open shell were tried where its levels lie close.", "water": "With outer waters, a water molecule's chemical potential is the step from (H₂O)₁₂ to (H₂O)₁₃, by the means of about 16 searches of each. Without them, it's that of one molecule in the continuum, at 55.34 mol/L.", "properties": "Charges, spins and Wiberg's bond orders are of ωB97M-V's orbitals in SMD, in intrinsic atomic orbitals that are built on the free atoms' Hartree–Fock orbitals. The frontier levels are that calculation's too, where the lowest empty one is often a diffuse state, and the dipole is about the centre of mass.", "tests": "Of 464 species that were searched again with twice the starts, 13 came out over 14 kJ/mol lower with outer waters, which is 2.5 powers of ten in a constant, and 13 as much higher. The largest fall was 25 kJ/mol. Of 925 searches of outer waters on ions that had several, 1 ended over 25 kJ/mol above their middle one, or the lower of two. Such a stray is left out, but wouldn't be noticed in a complex with a ligand, which nearly always has only one. In 189 reactions with no outer waters, ωB97M-V/def2-QZVPPD was 2.9 kJ/mol from the main method on average (4.2% of their free energies' mean size). In 189 reactions with no outer waters, ωB97M-V by Psi4 was 0.9 kJ/mol from the main method on average (1.3% of their free energies' mean size).", "runs": "The runs below include those on rival forms, whose warnings needn't apply to the forms that are used."}, "doubts": ["Some of these results are doubtful; see the notes after them."], "results": [{"model": "with 12 outer waters", "equation": "[Fe(H₂O)₆]³⁺ + C₂H₃N ⇌ [Fe(C₂H₃N)(H₂O)₅]³⁺ + H₂O", "known_error": "Against 553 binding constants that were measured, or follow from measured constants, ωB97M-V's values with 12 outer waters were 2.5 powers of ten off on average (50% of their mean size), with a mean error of +1.8. The other methods' average misses were: PBE0-D3(BJ) 3.3, r²SCAN-D4 2.9, CCSD(T) 2.5 (on 131). Between like-charged cases that differ only in the ion or the ligand, the 2741 changes were off by 67% of their measured mean size, and 92% of the 1754 of a power of ten or more had the right sign. Within one oxidation state, the 2708 changes were off by 67% of their measured mean size, and 92% of the 1736 of a power of ten or more had the right sign. The check of ωB97M-V, whose marks were 2 powers of ten, 50% and 85%, was missed. For the 270 with a ligand that we class, like this one, as binding by one donor, the mean error was +0.3, with a standard deviation of 1.9. For the 19 with this ion, the mean error was +2.4, with a standard deviation of 4.2. Too few have this case's charges or this ligand to give an error for those.", "scatter": "Independent searches of one solute's outer waters scatter by about 6 kJ/mol, which here is a standard deviation of about 1.3 in the value.", "log₁₀ K of binding": {"ωB97M-V": -2.5, "PBE0-D3(BJ)": -1.8, "r²SCAN-D4": -2.1}, "agreement": "The 3 methods agree in sign, and span 0.7, or 28% of ωB97M-V's value. They share the structures and the model of the water, whose errors aren't in that spread."}, {"model": "with no outer waters", "equation": "[Fe(H₂O)₆]³⁺ + C₂H₃N ⇌ [Fe(C₂H₃N)(H₂O)₅]³⁺ + H₂O", "known_error": "Against 553 binding constants that were measured, or follow from measured constants, ωB97M-V's values with no outer waters were 9.3 powers of ten off on average (185% of their mean size), with a mean error of +9.3. The other methods' average misses were: PBE0-D3(BJ) 10.0, r²SCAN-D4 10.1, LC-ωPBE-D3(BJ) 10.4, CCSD(T) 9.1 (on 188). Between like-charged cases that differ only in the ion or the ligand, the 2741 changes were off by 121% of their measured mean size, and 93% of the 1754 of a power of ten or more had the right sign. Within one oxidation state, the 2708 changes were off by 120% of their measured mean size, and 93% of the 1736 of a power of ten or more had the right sign. The check of ωB97M-V, whose marks were 2 powers of ten, 50% and 85%, was missed. For the 270 with a ligand that we class, like this one, as binding by one donor, the mean error was +6.9, with a standard deviation of 5.1. For the 19 with this ion, the mean error was +18.2, with a standard deviation of 9.7. Too few have this case's charges or this ligand to give an error for those.", "log₁₀ K of binding": {"ωB97M-V": -1.7, "PBE0-D3(BJ)": -0.8, "r²SCAN-D4": -1.1, "LC-ωPBE-D3(BJ)": -0.8}, "agreement": "The 4 methods agree in sign, and span 0.9, or 53% of ωB97M-V's value. They share the structures and the model of the water, whose errors aren't in that spread.", "in_another_continuum": {"ωB97M-V in C-PCM": -0.9}}], "free_energy's_parts_kJ_per_mol": {"ωB97M-V energy in a vacuum": -137.3, "ωB97M-V SMD solvation": 142.7, "B3LYP-D4 nuclear motion, with spin and symmetry": 4.2, "total with no outer waters": 9.6, "ωB97M-V change to the model with outer waters": 4.7, "total with 12 outer waters": 14.3}, "species": [{"species": "[Fe(H₂O)₆]³⁺", "spin": "sextet", "spins_tried": ["sextet"], "ωB97M-V_⟨S²⟩": 8.754, "coordination_number": 6, "shape": "octahedral", "bonds_to_the_centre": [{"donor": "H₂O", "B3LYP-D4_lengths_Å": [2.031, 2.032, 2.033, 2.034, 2.035, 2.036], "ωB97M-V_bond_orders": [0.27, 0.26, 0.27, 0.27, 0.27, 0.27]}], "ωB97M-V_charges_e": {"Fe": 2.03, "H₂O, on average": 0.16}, "ωB97M-V_spin_on_the_centre": 4.42, "most_positive_proton": {"on": "O", "ωB97M-V_charge_e": 0.46, "B3LYP-D4_bond_length_Å": 0.974}, "ωB97M-V_levels_eV": {"highest filled": -12.939, "lowest empty": -2.692}, "ωB97M-V_dipole_D": 3.85, "ωB97M-V_SMD_solvation_energy_kJ_per_mol": -1959.8, "B3LYP-D4_zero_point_energy_kJ_per_mol": 389.2, "symmetry_number": 24, "searched": {"relaxations by the learned potential": 264, "constitutions ranked by DFT": 7, "forms that DFT began to relax": 4}, "its_clusters_with_outer_waters": [{"hydrogen_bonds_given_to_the_outer_waters": 12, "hydrogen_bonds_taken_from_them": 2, "ωB97M-V_charge_on_them_e": 1.03, "B3LYP-D4_bonds_to_the_centre_Å": {"H₂O": [2.023, 2.024, 2.038, 2.044, 2.055, 2.057]}, "ωB97M-V_chemical_potential_less_that_with_no_outer_waters_kJ_per_mol": -102.1}, {"hydrogen_bonds_given_to_the_outer_waters": 12, "hydrogen_bonds_taken_from_them": 1, "ωB97M-V_charge_on_them_e": 1.04, "B3LYP-D4_bonds_to_the_centre_Å": {"H₂O": [2.01, 2.022, 2.025, 2.03, 2.066, 2.083]}, "ωB97M-V_chemical_potential_less_that_with_no_outer_waters_kJ_per_mol": -101.3}, {"hydrogen_bonds_given_to_the_outer_waters": 12, "hydrogen_bonds_taken_from_them": 1, "ωB97M-V_charge_on_them_e": 1.06, "B3LYP-D4_bonds_to_the_centre_Å": {"H₂O": [2.021, 2.022, 2.025, 2.046, 2.066, 2.074]}, "ωB97M-V_chemical_potential_less_that_with_no_outer_waters_kJ_per_mol": -102.6}]}, {"species": "C₂H₃N", "spin": "singlet", "ωB97M-V_most_negative_donor's_charge_e": -0.41, "ωB97M-V_levels_eV": {"highest filled": -11.78, "lowest empty": 1.219}, "ωB97M-V_dipole_D": 5.35, "ωB97M-V_SMD_solvation_energy_kJ_per_mol": -17.9, "B3LYP-D4_zero_point_energy_kJ_per_mol": 117.6, "symmetry_number": 3, "searched": {"relaxations by the learned potential": 88, "constitutions ranked by DFT": 1, "forms that DFT began to relax": 1}, "its_clusters_with_outer_waters": [{"hydrogen_bonds_given_to_the_outer_waters": 0, "hydrogen_bonds_taken_from_them": 1, "ωB97M-V_charge_on_them_e": -0.06, "ωB97M-V_chemical_potential_less_that_with_no_outer_waters_kJ_per_mol": 25.1}, {"hydrogen_bonds_given_to_the_outer_waters": 0, "hydrogen_bonds_taken_from_them": 1, "ωB97M-V_charge_on_them_e": -0.05, "ωB97M-V_chemical_potential_less_that_with_no_outer_waters_kJ_per_mol": 14.4}, {"hydrogen_bonds_given_to_the_outer_waters": 0, "hydrogen_bonds_taken_from_them": 1, "ωB97M-V_charge_on_them_e": -0.06, "ωB97M-V_chemical_potential_less_that_with_no_outer_waters_kJ_per_mol": 18.5}]}, {"species": "[Fe(C₂H₃N)(H₂O)₅]³⁺", "spin": "sextet", "spins_tried": ["sextet"], "ωB97M-V_⟨S²⟩": 8.754, "coordination_number": 6, "shape": "octahedral", "opposite_each_other": ["H₂O and H₂O", "H₂O and H₂O", "H₂O and N of C₂H₃N"], "bonds_to_the_centre": [{"donor": "N of C₂H₃N", "B3LYP-D4_lengths_Å": [2.053], "ωB97M-V_bond_orders": [0.27]}, {"donor": "H₂O", "B3LYP-D4_lengths_Å": [2.034, 2.035, 2.039, 2.039, 2.042], "ωB97M-V_bond_orders": [0.27, 0.26, 0.26, 0.27, 0.26]}], "ωB97M-V_charges_e": {"Fe": 2.01, "C₂H₃N": 0.17, "H₂O, on average": 0.16}, "ωB97M-V_spin_on_the_centre": 4.41, "most_positive_proton": {"on": "O", "ωB97M-V_charge_e": 0.461, "B3LYP-D4_bond_length_Å": 0.974}, "ωB97M-V_levels_eV": {"highest filled": -12.891, "lowest empty": -2.909}, "ωB97M-V_dipole_D": 6.93, "ωB97M-V_SMD_solvation_energy_kJ_per_mol": -1804.2, "B3LYP-D4_zero_point_energy_kJ_per_mol": 445.9, "symmetry_number": 4, "searched": {"relaxations by the learned potential": 396, "constitutions ranked by DFT": 11, "forms that DFT began to relax": 10}, "B3LYP-D4_harmonic_wavenumbers_cm⁻¹": "24 49 56 59 102 109 112 134 144 155 161 170 174 179 189 194 219 257 287 297 317 352 358 398 410 427 430 438 446 454 641 646 666 675 680 982 1018 1020 1354 1379 1381 1565 1567 1569 1570 1580 2380 3042 3148 3150 3700 3701 3702 3703 3712 3780 3782 3783 3783 3790", "B3LYP-D4_atoms_Å": "Fe 0.000 0.000 0.000; C 1.741 -1.365 4.090; C 1.209 -0.934 2.823; N 0.780 -0.590 1.806; H 0.959 -1.268 4.859; H 2.057 -2.417 4.009; H 2.604 -0.733 4.352; O 1.090 1.723 -0.013; O -0.779 0.579 -1.787; O 1.528 -0.949 -0.952; O -1.152 -1.681 -0.131; O -1.505 0.936 1.007; H -1.034 -2.272 -0.897; H 1.465 -1.071 -1.917; H -1.617 0.194 -2.103; H -1.349 1.344 1.878; H 1.822 1.804 -0.652; H -0.764 1.519 -2.044; H -2.097 1.529 0.511; H 0.616 2.574 -0.003; H 1.923 -1.759 -0.581; H -2.110 -1.597 0.026", "its_clusters_with_outer_waters": [{"hydrogen_bonds_given_to_the_outer_waters": 10, "hydrogen_bonds_taken_from_them": 2, "ωB97M-V_charge_on_them_e": 0.92, "B3LYP-D4_bonds_to_the_centre_Å": {"N of C₂H₃N": [2.115], "H₂O": [2.007, 2.022, 2.022, 2.058, 2.065]}, "ωB97M-V_chemical_potential_less_that_with_no_outer_waters_kJ_per_mol": -87.0}], "the_first_cluster's_B3LYP-D4_atoms_Å": "Fe 0.000 0.000 0.000; C 2.450 -1.702 3.651; C 1.691 -1.183 2.536; N 1.087 -0.767 1.644; H 2.058 -2.693 3.926; H 3.507 -1.788 3.358; H 2.355 -1.015 4.505; O 0.850 1.812 0.283; O -1.171 0.724 -1.481; O 1.526 -0.462 -1.220; O -0.769 -1.899 -0.263; O -1.495 0.423 1.349; H -0.831 -2.200 -1.210; H 1.344 -0.738 -2.166; H -1.959 0.156 -1.757; H -1.177 0.758 2.256; H 1.229 2.251 -0.543; H -0.722 1.066 -2.311; H -2.074 1.154 0.999; H 0.338 2.505 0.789; H 2.311 -0.985 -0.877; H -1.693 -1.981 0.095; O 3.600 -1.787 -0.282; H 3.349 -2.656 0.072; H 4.269 -1.979 -0.958; O -5.308 0.404 -3.344; H -6.117 -0.131 -3.386; H -5.590 1.241 -2.942; O -1.259 -2.482 -2.849; H -1.517 -3.375 -3.123; H -2.093 -1.957 -2.766; O 0.888 -1.095 -3.706; H 1.499 -1.588 -4.275; H 0.102 -1.678 -3.549; O -3.296 -1.654 0.609; H -3.807 -2.265 1.161; H -2.999 -0.931 1.196; O 0.151 1.503 -3.626; H 0.461 0.602 -3.886; H -0.315 1.873 -4.392; O -2.695 2.518 0.154; H -3.644 2.659 0.019; H -2.340 2.192 -0.696; O -3.223 -0.796 -2.064; H -3.494 -1.109 -1.175; H -4.011 -0.373 -2.486; O -0.627 3.580 1.634; H -0.409 4.522 1.565; H -1.466 3.449 1.139; O -0.642 1.517 3.532; H -1.313 1.587 4.253; H -0.601 2.402 3.112; O 1.742 2.944 -1.907; H 1.261 2.463 -2.622; H 2.683 2.775 -2.069; O -2.505 1.576 5.561; H -2.168 1.969 6.382; H -3.299 2.095 5.354"}], "notes_on_the_results": {"doubts": ["[Fe(C₂H₃N)(H₂O)₅]³⁺: In a cluster with outer waters: It has an imaginary wavenumber of 152i cm⁻¹, which was counted as real, so it may not be a minimum."]}, "run_times": ["a search by a learned potential (OrbMol-v2, with a cheap continuum), with single points by B3LYP-D4 in C-PCM water in PySCF, 3 runs (3 to 22 atoms): 18 to 140 s each on 8 vCPUs (AMD EPYC, Intel Xeon).", "relaxation of the likeliest forms by B3LYP-D4 in C-PCM water, in PySCF, 3 runs (22 to 25 atoms): 554 to 828 s each on 8 vCPUs (AMD EPYC).", "a search by a learned potential (OrbMol-v2, with a cheap continuum), with single points and forces by B3LYP-D4 in C-PCM water in PySCF, 3 runs (22 to 25 atoms): 166 to 281 s each on 8 vCPUs (AMD EPYC, Intel Xeon).", "relaxation of the likeliest forms by B3LYP-D4 in C-PCM water, in PySCF, 2 runs (3 to 6 atoms): 17 to 21 s each on 4 vCPUs (AMD EPYC, Intel Xeon).", "vibrations by B3LYP-D4 in C-PCM water, in PySCF, 2 runs (3 to 6 atoms): 5 to 19 s each on 4 vCPUs (AMD EPYC).", "def2-TZVPD single points in PySCF, in four functionals in SMD water, and in ωB97M-V also in C-PCM and a vacuum, 9 runs (3 to 25 atoms): 11 to 1,231 s each on 4 vCPUs (AMD EPYC).", "vibrations by B3LYP-D4 in C-PCM water, in PySCF, 2 runs (19 to 22 atoms): 302 to 704 s each on 16 vCPUs (AMD EPYC, Intel Xeon).", "a search of outer waters by a learned potential (OrbMol-v2, with a cheap continuum), 7 runs (42 to 58 atoms): 508 to 1,386 s each on 32 vCPUs (AMD EPYC).", "relaxation with outer waters by B3LYP-D4 in C-PCM water, in PySCF, 7 runs (42 to 58 atoms): 319 to 2,577 s each on 16 vCPUs (AMD EPYC, Intel Xeon).", "vibrations with outer waters by B3LYP-D4 in C-PCM water, in PySCF, 16 runs (42 to 58 atoms): 822 to 2,462 s each on 32 vCPUs (AMD EPYC, Intel Xeon).", "def2-TZVPD single points in PySCF, in three functionals in SMD water, 3 runs (55 atoms): 1,292 to 1,897 s each on 16 vCPUs (AMD EPYC).", "def2-TZVPD single points in PySCF, in three functionals in SMD water, 3 runs (42 atoms): 720 to 1,108 s each on 8 vCPUs (AMD EPYC, Intel Xeon).", "a search by a learned potential (OrbMol-v2, with a cheap continuum and a closed-shell stand-in for the centre), with single points and forces by B3LYP-D4 in C-PCM water in PySCF (22 atoms): 268 s on 8 vCPUs (AMD EPYC).", "def2-TZVPD single points in PySCF, in three functionals in SMD water (58 atoms): 970 s on 32 vCPUs (AMD EPYC)."]}